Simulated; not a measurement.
{"formula": "Sr2EuAmO6", "space_group": "P2_1/c", "property": "electric field gradients and quadrupole couplings", "method": {"name": "r²SCAN", "program": "dft", "known_error": "In our tests on 74 crystals, none a known magnet or with a U, 83 quadrupole couplings lay typically 10% from the measured ones, but small ones can be far off, and in four salts with nearly degenerate d orbitals Fe's Mössbauer splittings were mostly 1.6 to 3 times too large."}, "notes": ["The gradients are for atoms at rest. Vzz is the tensor's principal value of largest size. A coupling is the size of eQVzz/h, for the isotope's tabulated quadrupole moment Q (Stone, IAEA, INDC(NDS)-0833, 2021). A site's number counts its element's sites in the structure's order.", "Spin–orbit coupling is left out, which can move the gradients at and beside Eu and Am. In our tests it moved some heavy elements' by next to nothing, and Bi's in Bi₂Se₃ by over half.", "The gradients are those of the magnetic state, whose order, uneven filling of the orbitals or slight distortion can give a site a gradient or an asymmetry that the structure's symmetry forbids. Where it makes a site's atoms differ, the largest is given. An NQR line leaves out the hyperfine field of that order, which would split it.", "The remaining notes are on the crystal's structure and ground state.", "Nearly all the compounds of Am from which the hull is built are copies of like elements' compounds, so a missing competing phase is likelier than usual.", "r²SCAN puts Eu's filled 4f levels too high, which narrows the gap of a compound of divalent Eu or closes it, and its volume can be 5% too small. It also binds trivalent Eu too weakly, by about 0.6 eV for each Eu atom beyond its usual error, in our test against measurement.", "A partly filled 5f shell has several states in r²SCAN, and a calculation can end in one that is up to 0.1 eV per atom above the lowest, with another gap and another ranking of the magnetic orders. In our tests against measurement, r²SCAN bound trivalent americium too weakly, by about 0.8 eV for each Am atom, and tetravalent by 0.4. So it can make americium divalent where it really isn't.", "The ground state's moments on americium are the spins alone, without the orbital moments that spin–orbit coupling brings. In trivalent americium, the usual kind, the orbital moment cancels the spin, so americium may really have no moment.", "r²SCAN puts the filled 5f levels of americium too high and the empty ones too low, so the real gap may be much wider than r²SCAN's, as it was by 1.5 to 2 eV in our tests of three dioxides.", "The ground state's two gaps alone don't show whether spin–orbit coupling has inverted the bands.", "With spin–orbit coupling a gap in r²SCAN is usually too narrow, unless the bands are inverted, so it needn't be nearer the real one than the gap without.", "r²SCAN can choose the wrong magnetic order, or give one to a crystal that really has none."], "caution": "The crystal's structure or ground state is in some doubt; see the notes after the results.", "values": {"sites": {"Sr": {"Vzz_1e21_V_per_m2": -5.49, "asymmetry": 0.43, "isotope": "87Sr", "quadrupole_coupling_size_MHz": 40.5, "highest_NQR_line_MHz": 6.65}, "Eu": {"Vzz_1e21_V_per_m2": null}, "Am": {"Vzz_1e21_V_per_m2": null}, "O1": {"Vzz_1e21_V_per_m2": 2.61, "asymmetry": 0.52, "Vzz_axis": "towards a neighbouring Am", "isotope": "17O", "quadrupole_coupling_size_MHz": 1.61, "highest_NQR_line_MHz": 0.462}, "O2": {"Vzz_1e21_V_per_m2": 3.08, "asymmetry": 0.7, "Vzz_axis": "towards a neighbouring Am", "isotope": "17O", "quadrupole_coupling_size_MHz": 1.9, "highest_NQR_line_MHz": 0.529}, "O3": {"Vzz_1e21_V_per_m2": 3.22, "asymmetry": 0.14, "Vzz_axis": "towards a neighbouring Am", "isotope": "17O", "quadrupole_coupling_size_MHz": 1.99, "highest_NQR_line_MHz": 0.595}}}, "structure": {"cell": {"a": 5.962, "b": 6.094, "c": 10.385, "beta": 125.17}, "sites": [["Sr", "4e", 0.2357, 0.0461, 0.7487], ["Eu", "2a", 0, 0, 0], ["Am", "2d", 0.5, 0, 0.5], ["O", "4e", 0.1639, 0.1958, 0.4488], ["O", "4e", 0.2451, 0.7145, 0.4395], ["O", "4e", 0.3646, 0.0429, 0.2611]], "relaxed_in": "r²SCAN", "starting_structure": "a guess, made by putting other elements into another crystal's structure, with its cell estimated from like compounds, by learned potentials and a fit to DFT's volumes"}, "ground_state": {"method": "r²SCAN", "program": "dft", "energy_above_hull_meV_per_atom": 0, "magnetic_order": "ferromagnetic"}, "notes_on_the_results": {"notes": ["In 10²¹ V/m², Vzz comes out as +5.2 (asymmetry 0.53) at Eu. That isn't given as a value, since the f shell isn't half full, and this calculation can't be relied on for which of its orbitals are filled.", "In 10²¹ V/m², Vzz comes out as +9.97 (asymmetry 0.14) at Am. That isn't given as a value, since the f shell may be partly filled, and this calculation can't be relied on for which of its orbitals are filled.", "By Löwdin's projections, O1's p orbital along the axis of Vzz holds 1.54 electrons, and the two across it 1.65 each on average; O2's p orbital along the axis of Vzz holds 1.54 electrons, and the two across it 1.66 each on average; O3's p orbital along the axis of Vzz holds 1.54 electrons, and the two across it 1.66 each on average. These counts move charge from anions to cations, so they compare only between sites with like neighbours, and to about 0.03 electron. In our tests an imbalance of under 0.2 electron followed the gradient poorly.", "The remaining notes are on the crystal's structure and ground state.", "Its Eu has a moment of about 6 μB, which marks it as trivalent, or nearly so. The real trivalent ion has no moment in its ground state, since its orbital moment, which is left out here, cancels its spin. r²SCAN also puts its one empty majority-spin 4f level at or just above the Fermi level, which closes any real gap or makes it far too narrow."]}, "run_times": {"this_property": ["r²SCAN single point with electric field gradients (20 atoms, 120 k-points, spin-polarised): 2.4 min on 16 vCPUs (Intel Xeon).", "r²SCAN single point (20 atoms, 120 k-points, spin-polarised): 2.5 min on 16 vCPUs (Intel Xeon).", "Together these used 78 vCPU-minutes."]}}